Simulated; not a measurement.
{"property": "migration barrier of a dopant or an impurity", "host": "TaN", "host_structure": "WC-type", "guest": "S", "defect": "S on a site of N, paired with a vacancy of N", "definition": "The highest point of the lowest path that was found on which the guest can travel without end in at least one direction, counted from the defect's lowest form (a form is a relaxed local minimum). As for diffusion in equilibrium, the path needn't pass through that form, though a guest that starts there has to get out of it first. Only paths on which the vacancy stays within 4.2 Å of the guest's site count, so the path has any way that the vacancy needs round the guest as well as their exchange. At most one host atom may be on a site of another element, and it has to stay near the guest. It leaves out the energy to form the vacancy.", "method": "Plane-wave PAW DFT in our DFT code, on the host's r²SCAN lattice, with the supercell fixed and all atoms free. Forms were relaxed from many starts and joined by climbing-image elastic bands, in r²SCAN at 420 eV, in 96 sites with 2×2×2 k-points. In all it took 11 relaxations and 16 bands in r²SCAN. r²SCAN's barrier is from single points on the deciding structures, at 520 eV with 5×5×4 k-points. It has no spin polarisation. There is no zero-point, thermal, spin–orbit or added dispersion term.", "known_errors": "r²SCAN missed 10 measured activation energies of solutes in Cu and Al by 0.23 eV on average (at worst 0.56 too low). No other host was checked. The search can miss a lower form or path. A second one, with other random starts and twice the effort, moved 3 of 97 barriers by over 0.1 eV. VASP, on the same structures, came within 0.02 eV of 18 r²SCAN barriers of closed-shell defects in hosts with a gap, on average, and 0.11 at worst.", "migration_barrier_eV": {"r2SCAN": 4.93}, "r2SCAN_barrier_is_for_travel": "within the (0 0 1) plane", "highest_hop_in_which_the_guest_moves": {"top_over_the_lowest_form_eV": {"r2SCAN": 4.68}, "top_over_its_own_lower_end_in_r2SCAN_as_relaxed_eV": 4.62}, "directions": {"about": "These are r²SCAN's as relaxed, and those by extent count from form A. Directions and planes are in the conventional cell, and stand for their equivalents, which together may span more dimensions than one path does. All but the lowest had a lighter search, and so are upper bounds.", "r2SCAN_barriers_by_extent_of_travel_eV": {"within the (0 0 1) plane": 5.04, "in all three dimensions": 7.99}}, "path": {"about": "Structures and energies here are r²SCAN's as relaxed, before the final single points, and energies count from form A. A letter stands for all of a form's copies by symmetry, and a hop may be taken either way. Up to five of the lowest forms are listed, with those on the path. Other atoms than those named may lie well off their sites.", "forms": {"A": {"r2SCAN_energy_eV": 0.0, "is": "S on a site of N, with a site of N empty 2.9 Å from its own. Nearest to the guest are 6 Ta at 2.33 to 2.35 Å."}, "B": {"r2SCAN_energy_eV": 0.1, "is": "S on a site of N, with a site of N empty 2.9 Å from its own. Nearest to the guest are 6 Ta at 2.32 to 2.34 Å."}, "C": {"r2SCAN_energy_eV": 0.18, "is": "S on a site of N, with a site of N empty 4.1 Å from its own. Nearest to the guest are 6 Ta at 2.32 to 2.34 Å."}}, "hops": [{"hop": 1, "between": ["B", "B"], "largest_moves": "N by 3.0 Å", "r2SCAN_energies_along_it_eV": [0.1, 0.82, 2.65, 4.32, 5.04, 4.34, 2.67, 0.82, 0.1], "is_the_highest": true}, {"hop": 2, "between": ["B", "B"], "largest_moves": "S by 2.9 Å", "r2SCAN_energies_along_it_eV": [0.1, 0.93, 3.08, 4.32, 4.72, 4.51, 3.1, 0.95, 0.11]}, {"hop": 3, "between": ["B", "B"], "largest_moves": "N by 2.9 Å", "r2SCAN_energies_along_it_eV": [0.1, 0.73, 2.32, 3.73, 4.06, 3.85, 2.66, 0.71, 0.1]}], "a_sequence_of_hops_that_repeats": [1, 2, 3], "at_the_highest_saddle": "Nearest to the guest are 1 N at 2.25 Å and 6 Ta at 2.27 to 2.36 Å.", "r2SCAN_top_of_the_lowest_path_found_that_passes_through_A_as_relaxed_eV": 6.4}, "r2SCAN_as_relaxed_by_sites_in_the_supercell_eV": {"96": 5.04}, "structures": {"about": "The cells are the host's r²SCAN ones. The atoms are those within 4.5 Å of the guest, in Å from it, as r²SCAN relaxed them. The saddle needn't lie beside the lowest form.", "space_group": "P-6m2 (187)", "conventional_cell_ang": [[2.936, 0.0, 0.0], [-1.468, 2.543, 0.0], [0.0, 0.0, 2.885]], "supercell_ang": [[0.0, -10.171, 0.0], [-8.808, 5.085, 0.0], [0.0, 0.0, -11.538]], "lowest_form": ["S 0.00 0.00 0.00", "Ta -1.57 0.91 -1.45", "Ta 1.57 0.91 -1.45", "Ta 0.01 -1.82 -1.45", "Ta -1.53 0.89 1.54", "Ta 0.00 -1.77 1.54", "Ta 1.54 0.89 1.53", "N 0.00 0.00 2.95", "N -2.96 0.02 0.05", "N -1.47 -2.58 0.05", "N -1.50 2.56 0.05", "N 1.50 2.56 0.05", "N 1.47 -2.58 0.05", "N 2.97 0.02 0.05", "Ta -2.92 -1.69 -1.40", "Ta 0.00 3.38 -1.40", "Ta 2.93 -1.69 -1.40", "Ta -2.93 -1.69 1.49", "Ta 0.00 3.39 1.49", "Ta 2.94 -1.69 1.49", "N -2.95 0.00 -2.86", "N -1.47 -2.56 -2.86", "N -1.48 2.56 -2.86", "N 1.48 2.56 -2.86", "N 2.96 0.00 -2.86", "N 1.48 -2.56 -2.86", "N -2.95 0.00 2.94", "N -1.47 -2.55 2.94", "N -1.47 2.56 2.94", "N 1.48 2.56 2.94", "N 1.48 -2.55 2.94", "N 2.95 0.00 2.94"], "highest_saddle": ["S 0.00 0.00 0.00", "N 1.94 -1.13 0.01", "Ta -1.46 0.84 -1.52", "Ta -1.46 0.84 1.52", "Ta 0.17 -1.84 1.47", "Ta 0.17 -1.84 -1.47", "Ta 1.68 0.77 1.47", "Ta 1.68 0.77 -1.47", "N -1.38 2.50 0.00", "N -2.85 -0.05 0.00", "N 0.13 -0.08 -2.91", "N 0.13 -0.07 2.91", "N 1.63 2.45 0.00", "N -1.31 -2.64 0.00", "Ta -2.79 -1.77 -1.44", "Ta -2.79 -1.77 1.44", "Ta 0.14 3.30 -1.44", "Ta 0.14 3.30 1.44", "Ta 3.09 -1.78 -1.49", "Ta 3.09 -1.78 1.49", "N -2.82 -0.08 -2.90", "N -2.82 -0.08 2.90", "N -1.34 2.49 -2.90", "N -1.34 2.49 2.90", "N -1.33 -2.63 -2.89", "N 1.61 2.46 -2.89", "N -1.33 -2.63 2.89", "N 1.61 2.47 2.89", "N 1.63 -2.63 -2.91", "N 1.63 -2.63 2.91", "N 3.10 -0.09 -2.91", "N 3.10 -0.09 2.92"]}, "warnings_in_any_run_including_those_set_aside": {"cutoff_below_recommended": "The cutoff of 420 eV is below the recommended 500 eV.", "changed_orbitals": "An atom's p, d or f electrons moved to other orbitals or atoms between two SCF runs."}, "run_times": ["a stretch of the search, which is many r²SCAN relaxations and elastic bands, in our DFT code, 2 runs (95 atoms): 646 to 6,088 s each on 16 vCPUs (AMD EPYC).", "r²SCAN single point, at the higher cutoff and on the finer mesh, in our DFT code, 5 runs (95 atoms): 291 to 329 s each on 16 vCPUs (AMD EPYC)."]}